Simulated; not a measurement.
{"formula": "Cs2RbLaF6", "space_group": "P2_1/c", "property": "band gap under pressure", "method": {"name": "r²SCAN, from cells of slightly less and more volume with the shape and atoms relaxed, at 0 K", "program": "dft", "known_error": "In our tests of r²SCAN on nine mostly stiff crystals without moments, the gap's dE/d ln V was on average 1.0 eV from the measured one and its dE/dP 7 meV per GPa, though a soft crystal's error per GPa can be many times that."}, "notes": ["The remaining notes are on the crystal's structure and ground state.", "The gap of a halide in r²SCAN is typically 25 to 35% too narrow, by our tests."], "structure": {"cell": {"a": 6.924, "b": 7.071, "c": 11.96, "beta": 125}, "sites": [["Cs", "4e", 0.2354, 0.0416, 0.7484], ["Rb", "2a", 0, 0, 0], ["La", "2d", 0.5, 0, 0.5], ["F", "4e", 0.1892, 0.1892, 0.4572], ["F", "4e", 0.2583, 0.7361, 0.4446], ["F", "4e", 0.3645, 0.039, 0.2726]], "relaxed_in": "r²SCAN", "starting_structure": "a calculated one from the Alexandria database"}, "values": {"gap_slope_with_pressure_meV_per_GPa": 113, "gap_slope_with_log_volume_eV": -3.2, "least_direct_gap_slope_with_log_volume_eV": -3.2, "hydrostatic_bulk_modulus_GPa": 28.3}, "ground_state": {"method": "r²SCAN", "program": "dft", "energy_above_hull_meV_per_atom": 23, "band_gap_eV": 6.95, "magnetic_order": "none"}, "notes_on_the_results": {"notes": ["With 2% less and more volume (steps of 0.02 in ln V), and the shape and atoms relaxed, the pressure changes by +0.60 and −0.53 GPa, which is a bulk modulus of 28.3 GPa. Each 1% of volume changes a by 0.30%, b by 0.33% and c by 0.38%, and the angles too.", "The r²SCAN gap changes by +63 meV when squeezed and by −65 meV when stretched, so dE/d ln V is −3.20 eV and dE/dP is 113.2 meV per GPa.", "The gap stays direct, so the least direct gap has nearly the same slope."]}, "run_times": {"this_property": ["r²SCAN relaxation in a fixed cell, 9 runs (20 atoms, 90 k-points): from 7 s (1 step) to 18 s (4 steps) on 16 vCPUs (AMD EPYC), summing to 2.0 min.", "r²SCAN single point with band energies, 3 runs (20 atoms, 24 k-points, bands at 38 k-points): 6 s each on 16 vCPUs (AMD EPYC), summing to 18 s.", "Together these used 37 vCPU-minutes."]}}